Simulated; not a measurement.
{"title": "The residual resistivity of CoSi (B20) with vacancies on sites of Co, 6.2 for each 100 of all its sites, which is 12% of its Co sites", "composition, at.%": {"Co": 46.7, "Si": 53.3}, "the perfect crystal": "CoSi (B20), P2_13 (198)", "series": ["The residual resistivity of CoSi (B20) with vacancies on sites of Co", "The residual resistivity of CoSi (B20) with defects, about 6 for each 100 of all the crystal's sites", "The residual resistivity of silicides with vacancies on sites of the other element, about 6 for each 100 of all the crystal's sites"], "method": "The Kubo–Greenwood formula, summed by our own script on the levels and velocities of plane-wave PAW DFT in VASP 6.6.1, in r²SCAN, PBEsol and LDA, all on structures that PBEsol relaxed at 400 eV on 2×2×2 k-points. Each method has one self-consistent run on each cell, on 8 other inequivalent k-points, at 400 eV, with a Gaussian smearing of 0.1 eV and the PBE PAW datasets Si and Co. These cells have no spin, since PBEsol, begun with parallel moments, had kept none over 0.15 μB by the end of its relaxation, though its iterations can lose weak ones. A periodic cell conducts perfectly by itself, so each one's conductivity, as a mean over directions, was summed with an added scattering rate η of 0.1 to 0.5 eV (a Lorentzian's half width), and fitted to 1/(ρ + aη) + cη. The result is the cells' mean ρ, and the extrapolation is our own. The atoms are at rest, so it leaves out phonons, as well as grain boundaries, surfaces, spin–orbit coupling and localisation beyond the cell.", "structures found by": "Three supercells of different shapes each had 96 Co and 96 Si sites. In each, 12 random Co atoms were taken out. Each cell was shaken and relaxed on the learned potential PET-MAD, and PBEsol then relaxed its atoms and its cell. The disorder is frozen in, and wasn't annealed. We didn't calculate whether the crystal would hold so much, or would hold it in this form, so a real film may instead have other defects, clusters or a second phase.", "our tests": "We compared about 680 of our results with about 3 defects for each 100 sites, in PBEsol, with the dilute limit by another method and program, which they needn't match exactly. In hosts with ample carriers, about 530 defects with no spin gave a median of 0.99 times that limit, with four fifths between 0.78 and 1.22 times, and all between 0.3 and 2.5. Another 70 weak scatterers, whose limit is under 5 µΩ·cm, gave 0.8 to 2.3 times, and 34 that were run with spin 0.2 to 1.9. In semimetals and other hosts with few carriers, 46 gave 0.1 to 3.3 times. That leaves out the cases that we call unresolved and ten whose guests lay in another place, and no larger amount was compared. The functionals share these errors, so their spread is no bound on them.", "lab check": "This method narrowly passed its lab check on crystals. r²SCAN (or PBEsol, for three with moments) was off by a factor of 1.32 on average, where our limit for passing is 1.35, against the measured residual resistivities of 21 crystals with 2 to 26% of vacancies or solutes. It gave 0.6 to 1.3 times the measured value, but 3.5 times for one nitride whose perfect crystal is unstable. It put in the right order all ten pairs that differ only in amount, and whose measured values differ by over 20%. None had interstitials or exchanged atoms, and none was of NiAl, TiN, Ru, Mo, Rh or Ir.", "doubts": ["Some of these results are doubtful; see the notes after them."], "results": {"r²SCAN": {"the residual resistivity, in µΩ·cm": 365, "the same from each cell alone, µΩ·cm": [311, 376, 409], "the same from η of 0.2 to 0.6 eV, µΩ·cm": 382, "the same for the perfect crystal, which should give zero, µΩ·cm": 372.5, "states at the Fermi level, per eV and atom": 0.26, "the perfect crystal's states there": 0.15}, "PBEsol": {"the residual resistivity, in µΩ·cm": 341, "the same from each cell alone, µΩ·cm": [290, 349, 383], "the same from η of 0.2 to 0.6 eV, µΩ·cm": 360, "the same for the perfect crystal, which should give zero, µΩ·cm": 312.2, "states at the Fermi level, per eV and atom": 0.27, "the perfect crystal's states there": 0.16}, "LDA": {"the residual resistivity, in µΩ·cm": 335, "the same from each cell alone, µΩ·cm": [284, 343, 378], "the same from η of 0.2 to 0.6 eV, µΩ·cm": 354, "the same for the perfect crystal, which should give zero, µΩ·cm": 290.7, "states at the Fermi level, per eV and atom": 0.27, "the perfect crystal's states there": 0.17}}, "the methods' range, as % of their mean": 9, "the resistivity over the number of defects for each 100 of all the sites, µΩ·cm": {"r²SCAN": 58, "PBEsol": 55, "LDA": 54}, "each element's rough share of the states at the Fermi level within the atoms' spheres, in r²SCAN, %": {"Co": 92, "Si": 8}, "the relaxed cells, in PBEsol": {"density, g/cm³": 6.38, "the perfect crystal's density, g/cm³": 6.85, "swelling over the perfect crystal with as many sites, % by volume (unsure by 0.5 points or more)": -1.7, "the largest principal strain of any cell against the perfect crystal, at equal volumes, % (unsure by up to 2 points)": 0.2, "rms move of the atoms from their sites, Å": 0.05, "shortest and typical distance from an atom of the first element to the nearest of the second, Å": {"Co–Co": [2.64, 2.67], "Co–Si": [2.22, 2.27], "Si–Si": [2.51, 2.66]}}, "the first cell": {"vectors, Å": [[0.0, -8.719, -8.718], [0.009, -8.728, 8.726], [-13.076, 0.007, -0.007]], "atoms, Å": [["Si", -5.04, -9.43, 3.69], ["Si", -5.84, -12.4, 1.5], ["Si", -8.09, -11.53, 2.82], ["Si", -7.33, -10.19, 0.68], ["Si", -5.08, -5.02, -0.73], ["Si", -5.86, -8.02, -2.85], ["Si", -8.05, -7.26, -1.44], ["Si", -7.19, -5.81, -3.6], ["Si", -5.06, -5.06, 3.69], ["Si", -5.83, -8.06, 1.49], ["Si", -8.05, -7.28, 2.85], ["Si", -7.24, -5.86, 0.66], ["Si", -5.0, -13.79, -0.74], ["Si", -5.81, -7.96, 5.9], ["Si", -8.02, -7.22, 7.22], ["Si", -7.22, -5.86, 5.04], ["Si", -4.99, -9.45, 7.98], ["Si", -5.88, -3.73, -2.8], ["Si", -7.99, -2.91, -1.55], ["Si", -7.19, -10.21, 5.06], ["Si", -5.06, -9.43, -5.0], ["Si", -5.86, -3.69, 1.47], ["Si", -7.97, -11.55, -5.8], ["Si", -7.2, -1.5, 0.68], ["Si", -5.05, -9.41, -0.66], ["Si", -5.87, -12.35, -2.91], ["Si", -8.04, -11.58, -1.48], ["Si", -7.15, -10.27, -3.72], ["Si", -5.04, -13.76, 3.68], ["Si", -5.83, -8.04, -7.22], ["Si", -8.03, -7.21, -5.83], ["Si", -7.2, -14.58, 0.7], ["Si", -0.69, -9.39, 3.7], ["Si", -1.51, -12.35, 1.49], ["Si", -3.67, -11.58, 2.88], ["Si", -2.8, -10.29, 0.63], ["Si", -0.65, -5.09, -0.74], ["Si", -1.46, -7.95, -2.86], ["Si", -3.66, -7.22, -1.5], ["Si", -2.77, -5.91, -3.73], ["Si", -0.7, -5.04, 3.69], ["Si", -1.5, -8.03, 1.51], ["Si", -3.68, -7.21, 2.87], ["Si", -2.87, -5.84, 0.66], ["Si", -0.71, -13.83, -0.63], ["Si", -1.48, -8.03, 5.87], ["Si", -3.71, -15.88, -1.52], ["Si", -2.91, -5.9, 5.11], ["Si", -0.68, -9.42, 8.03], ["Si", -1.48, -3.66, -2.88], ["Si", -3.74, -2.81, -1.57], ["Si", -2.93, -10.25, 5.09], ["Si", -0.7, -9.38, -5.04], ["Si", -1.5, -3.69, 1.47], ["Si", -3.66, -11.58, -5.85], ["Si", -2.86, -1.49, 0.67], ["Si", -0.71, -9.48, -0.66], ["Si", -1.51, -12.39, -2.86], ["Si", -3.63, -11.57, -1.46], ["Si", -2.84, -10.2, -3.68], ["Si", -0.71, -5.05, -5.03], ["Si", -1.54, -7.99, -7.3], ["Si", -3.65, -7.19, -5.82], ["Si", -2.79, -14.64, 0.63], ["Si", -9.4, -9.51, 3.64], ["Si", -10.15, -12.35, 1.54], ["Si", -12.32, -11.54, 2.89], ["Si", -11.57, -10.19, 0.69], ["Si", -9.4, -5.04, -0.71], ["Si", -10.28, -8.1, -2.79], ["Si", -12.43, -7.19, -1.57], ["Si", -11.65, -5.87, -3.66], ["Si", -9.4, -5.04, 3.67], ["Si", -10.2, -8.06, 1.43], ["Si", -12.39, -7.21, 2.86], ["Si", -11.58, -5.86, 0.68], ["Si", -9.4, -13.76, -0.66], ["Si", -10.2, -8.04, 5.85], ["Si", -12.37, -15.95, -1.49], ["Si", -11.58, -5.85, 5.04], ["Si", -9.38, -0.7, -0.68], ["Si", -10.23, -3.64, -2.92], ["Si", -12.4, -2.86, -1.51], ["Si", -11.49, -10.27, 4.98], ["Si", -9.4, -9.4, -5.03], ["Si", -10.2, -3.67, 1.5], ["Si", -12.4, -11.56, -5.85], ["Si", -11.58, -1.49, 0.68], ["Si", -9.39, -9.35, -0.66], ["Si", -10.22, -12.38, -2.85], ["Si", -12.39, -11.57, -1.47], ["Si", -11.55, -10.17, -3.61], ["Si", -9.41, -5.06, -5.01], ["Si", -10.21, -8.03, -7.21], ["Si", -12.41, -7.21, -5.84], ["Si", -11.57, -14.57, 0.69], ["Co", -8.08, -12.43, 0.64], ["Co", -7.19, -9.36, 2.77], ["Co", -4.98, -10.28, 1.54], ["Co", -5.91, -11.52, 3.78], ["Co", -8.08, -8.1, -3.71], ["Co", -4.99, -5.9, -2.8], ["Co", -5.95, -7.15, -0.61], ["Co", -7.17, -4.97, 2.82], ["Co", -5.01, -5.9, 1.53], ["Co", -5.9, -7.17, 3.75], ["Co", -8.07, -8.09, 5.0], ["Co", -7.12, -13.72, -1.56], ["Co", -5.89, -15.88, -0.65], ["Co", -8.09, -12.45, 4.99], ["Co", -7.11, -9.36, 7.16], ["Co", -5.9, -2.82, -0.67], ["Co", -8.08, -3.74, 0.59], ["Co", -7.15, -9.37, -5.88], ["Co", -4.98, -10.29, -7.13], ["Co", -8.06, -12.43, -3.72], ["Co", -7.18, -9.35, -1.52], ["Co", -4.99, -10.26, -2.83], ["Co", -5.9, -11.54, -0.62], ["Co", -8.06, -8.08, -8.08], ["Co", -7.18, -13.69, 2.83], ["Co", -4.96, -14.63, 1.55], ["Co", -5.9, -7.17, -4.99], ["Co", -3.68, -12.46, 0.63], ["Co", -2.81, -9.36, 2.82], ["Co", -0.63, -10.26, 1.55], ["Co", -1.54, -11.52, 3.74], ["Co", -3.68, -8.06, -3.72], ["Co", -2.77, -5.0, -1.61], ["Co", -1.53, -7.17, -0.65], ["Co", -3.7, -8.09, 0.63], ["Co", -2.82, -5.0, 2.82], ["Co", -0.64, -5.9, 1.54], ["Co", -1.55, -7.17, 3.74], ["Co", -3.75, -8.09, 5.0], ["Co", -2.79, -13.7, -1.54], ["Co", -0.63, -14.65, -2.75], ["Co", -3.74, -3.72, -3.71], ["Co", -2.81, -9.32, 7.16], ["Co", -0.61, -10.26, 5.9], ["Co", -1.56, -2.82, -0.66], ["Co", -3.73, -3.71, 0.61], ["Co", -2.79, -9.3, -5.9], ["Co", -0.65, -10.26, -7.18], ["Co", -1.54, -11.54, -4.99], ["Co", -3.78, -12.47, -3.75], ["Co", -2.8, -9.39, -1.54], ["Co", -0.6, -10.3, -2.75], ["Co", -3.7, -16.8, 0.61], ["Co", -2.78, -13.74, 2.83], ["Co", -0.63, -14.65, 1.57], ["Co", -12.48, -12.44, 0.62], ["Co", -11.49, -9.35, 2.8], ["Co", -12.47, -8.08, -3.73], ["Co", -11.55, -5.0, -1.57], ["Co", -9.32, -5.92, -2.78], ["Co", -10.27, -7.19, -0.65], ["Co", -12.46, -8.09, 0.58], ["Co", -11.53, -4.99, 2.81], ["Co", -9.32, -5.94, 1.53], ["Co", -10.26, -7.18, 3.72], ["Co", -12.42, -8.08, 4.99], ["Co", -11.53, -13.71, -1.52], ["Co", -9.35, -14.6, -2.81], ["Co", -10.24, -15.91, -0.63], ["Co", -12.42, -12.45, 4.97], ["Co", -11.51, -9.37, 7.17], ["Co", -9.34, -10.27, 5.89], ["Co", -10.26, -2.82, -0.64], ["Co", -12.44, -3.72, 0.64], ["Co", -11.54, -9.34, -5.91], ["Co", -9.34, -1.55, 1.55], ["Co", -10.26, -11.52, -4.98], ["Co", -12.45, -12.44, -3.71], ["Co", -9.36, -10.26, -2.79], ["Co", -10.27, -11.48, -0.59], ["Co", -12.48, -16.8, 0.62], ["Co", -11.49, -13.67, 2.8], ["Co", -9.34, -14.63, 1.56], ["Co", -10.27, -7.18, -4.95]]}, "notes_on_the_results": {"doubts": ["The perfect crystal should give zero, but gives 370 µΩ·cm in r²SCAN, 310 µΩ·cm in PBEsol and 290 µΩ·cm in LDA, as the fit can take low transitions between a crystal's own bands for scattering. So the method may not resolve this value, which could be much too high.", "The perfect crystal has few or slow carriers, which so few k-points sample poorly, so with few or weak defects the value may be off severalfold."]}, "run_times": ["relaxations with the learned potential PET-MAD, and not DFT, 4 runs (180 to 192 atoms): 27 to 34 s each on 4 vCPUs (AMD EPYC).", "PBEsol test for moments, in VASP, 4 runs (180 to 192 atoms): 1,074 to 1,497 s each on 32 vCPUs (AMD EPYC).", "PBEsol relaxation, in VASP, 5 runs (180 to 192 atoms): 286 to 2,358 s each on 32 vCPUs (AMD EPYC, Intel Xeon).", "r²SCAN single point with optical matrix elements, in VASP, 6 runs (180 to 192 atoms): 1,811 to 2,428 s each on 32 vCPUs (AMD EPYC, Intel Xeon).", "PBEsol single point with optical matrix elements, in VASP, 6 runs (180 to 192 atoms): 1,221 to 1,956 s each on 32 vCPUs (AMD EPYC, Intel Xeon).", "LDA single point with optical matrix elements, in VASP, 6 runs (180 to 192 atoms): 865 to 1,922 s each on 32 vCPUs (AMD EPYC, Intel Xeon)."]}